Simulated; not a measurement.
{"formula": "SrAu8Bi3", "space_group": "R3m", "property": "relaxed structure and formation energy", "method": {"name": "r²SCAN", "program": "dft", "known_error": "On compounds other than oxides and halides in our tests, it missed measured formation enthalpies by 0.06 eV per atom and volumes by 1.6% on average. Its competing phases and elements may have used any of our builds. Put on one zero, their energies agreed within 0.13 meV per atom in nine of ten, but about one magnetic run in fifty ended in another state."}, "notes": ["A learned potential took the relaxation's first steps, and DFT finished it. No distortion of lower symmetry was looked for, except any that an order of spins or orbitals brings, so the crystal may be unstable against one.", "The values with spin–orbit coupling rest on a further run, with no atom moved. All the others leave it out. In our tests on four compounds of Pb, formation energies lay 0.12 eV per atom below measured enthalpies on average without the coupling, and 0.03 below with it.", "The hull is built from a list of measured and predicted phases of these elements, in the same method. Most of those were relaxed by a learned potential and then loosely by DFT, which in a few left the potential's cell as it was.", "In our tests the cohesive energies of 22 transition metals missed by 0.4 eV per atom on average, and a compound carries its elements' errors in proportion.", "Without spin–orbit coupling, which lowers free atoms of Tl, Pb, Bi and Po, the cohesive energy is too high.", "The states at the Fermi level are averaged over about 0.1 eV.", "A label such as Au1 counts that element's sites, in the structure's order.", "The formation energy is relative to fcc Sr (ferromagnetic in r²SCAN, unlike the real metal; the moments lower that metal by about 8 meV per Sr atom), fcc Au and rhombohedral Bi.", "Our list of phases has no other structure of this formula, so none was compared."], "values": {"formation_energy_eV_per_atom": -0.211, "energy_above_hull_meV_per_atom": 37, "cohesive_energy_eV_per_atom": 3.21, "band_gap_eV": 0.0, "states_at_fermi_level_per_eV_per_atom": 0.26, "unenhanced_sommerfeld_coefficient_mJ_per_K2_per_mol_of_atoms": 0.62, "density_g_per_cm3": 14.45, "volume_Å3_per_atom": 21.93, "magnetic_order": "none", "formation_energy_with_spin_orbit_eV_per_atom": -0.19, "band_gap_with_spin_orbit_eV": 0.0, "states_at_fermi_level_with_spin_orbit_per_eV_per_atom": 0.31, "dimensions_of_bonding": 3, "is_polar": true, "nearest_neighbours_Å": {"Au–Au": 2.83, "Au–Bi": 3.2, "Bi–Bi": 3.3, "Sr–Au": 3.31}, "neighbours": {"Sr": "12 Au (6 at 3.31, 3 at 3.35 and 3 at 3.38 Å) and 4 Bi (3 at 3.62 and 1 at 3.66 Å)", "Au1": "6 Au (3 at 2.85 and 3 at 2.89 Å) and 6 Bi (3 at 3.31 and 3 at 3.33 Å) [icosahedron]", "Au2": "6 Au (3 at 2.84 and 3 at 2.87 Å), 3 Sr at 3.35 Å and 3 Bi at 3.41 Å [icosahedron]", "Au3": "6 Au (3 at 2.84, 1 at 2.85 and 2 at 2.86 Å), 4 Bi (1 at 3.30, 2 at 3.46 and 1 at 3.60 Å) and 2 Sr at 3.31 Å [icosahedron]", "Au4": "6 Au at 2.83 to 2.89 Å, 5 Bi (2 at 3.20, 1 at 3.21 and 2 at 3.40 Å) and 1 Sr at 3.38 Å [icosahedron]", "Bi1": "12 Au (6 at 3.20, 3 at 3.41 and 3 at 3.60 Å), 1 Bi at 3.30 Å and 3 Sr at 3.62 Å", "Bi2": "4 Bi (1 at 3.30 and 3 at 3.41 Å) and 12 Au (3 at 3.30, 3 at 3.33 and 6 at 3.40 Å)", "Bi3": "12 Au (3 at 3.21, 3 at 3.31 and 6 at 3.46 Å), 3 Bi at 3.41 Å and 1 Sr at 3.66 Å"}, "lowest_mixture_of_other_formulas": [{"formula": "AuBi", "space_group": "P6_3/mmc", "share_of_atoms": 0.5, "formation_energy_eV_per_atom": -0.012, "structure_is_from": "Alexandria"}, {"formula": "SrAu5", "space_group": "P6/mmm", "share_of_atoms": 0.5, "formation_energy_eV_per_atom": -0.482, "structure_is_from": "the Materials Project"}], "energy_above_that_mixture_meV_per_atom": 37}, "structure": {"cell": {"a": 5.697, "c": 28.08}, "sites": [["Sr", "3a", 0, 0, 0], ["Au", "3a", 0, 0, 0.1901], ["Au", "3a", 0, 0, 0.6885], ["Au", "9b", 0.1662, 0.8338, 0.273], ["Au", "9b", 0.1675, 0.8325, 0.7719], ["Bi", "3a", 0, 0, 0.3869], ["Bi", "3a", 0, 0, 0.5044], ["Bi", "3a", 0, 0, 0.8697]], "relaxed_in": "r²SCAN", "before_relaxation": {"source": "a calculated one from the Alexandria database", "space_group": "R3m", "cell": {"a": 5.738, "c": 28.387}, "sites": [["Sr", "3a", 0, 0, 0], ["Au", "3a", 0, 0, 0.1895], ["Au", "3a", 0, 0, 0.6882], ["Au", "9b", 0.1666, 0.8334, 0.2724], ["Au", "9b", 0.1672, 0.8328, 0.772], ["Bi", "3a", 0, 0, 0.3842], ["Bi", "3a", 0, 0, 0.5024], ["Bi", "3a", 0, 0, 0.8706]]}}, "notes_on_the_results": {"notes": ["The relaxed crystal is itself among the listed phases, one from Alexandria.", "No lower state came from starting with parallel spins."]}, "run_times": {"relaxation_and_ground_state": ["The learned potential PET-MAD, first guess at the structure, which DFT may not use (12 atoms): 10 s on 4 vCPUs (Intel Xeon).", "r²SCAN single point, 5 runs (12 atoms): from 13 s (108 k-points, light settings) to 40 s (392 k-points) on 4 vCPUs (AMD EPYC), summing to 1.9 min.", "r²SCAN relaxation (12 atoms, 196 k-points, 5 steps): 17 s on 16 vCPUs (AMD EPYC).", "r²SCAN single point with band energies (12 atoms, 196 k-points, bands at 98 k-points): 24 s on 16 vCPUs (AMD EPYC).", "r²SCAN single point with density of states (12 atoms, 75 k-points, 600-point k-mesh for the density of states): 14 s on 16 vCPUs (AMD EPYC).", "r²SCAN+SOC single point with density of states (12 atoms, 75 k-points, 600-point k-mesh for the density of states): 43 s on 16 vCPUs (AMD EPYC).", "Together these used 34 vCPU-minutes."]}}